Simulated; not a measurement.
{"formula": "BaSr5Te6", "space_group": "C2/m", "property": "lattice thermal conductivity", "of": {"temperature_K": 300}, "method": {"name": "the phonons' Boltzmann equation with three-phonon, four-phonon and isotope scattering, and wave-like tunnelling between branches, on forces from r²SCAN+rVV10", "program": "The DFT code, phono3py 4.13 and FourPhonon 1.3, with our own scripts for the force constants", "known_error": "In our test of r²SCAN near 300 K on 44 crystals that are bonded in three dimensions, it lay typically 13% above single crystals' measured values and 50% above polycrystals', and one in ten was off by a factor of 2."}, "notes": ["Ba and Sr are ordered here on sites with like surroundings, over which a real sample may mix them at random. The conductivity is the ordered model's. Scattering by disorder is left out, so the disordered alloy's may be several times lower, above all where it mixes unlike masses.", "The conductivity is a mean over directions, for the perfect lattice as it is at 0 K, whether or not that survives to this temperature.", "The force constants were fitted to the forces in 118 randomly displaced supercells, with Born charges found by perturbation theory with r²SCAN.", "The strongest bonds set the cubic forces' share, which says little of a loosely held atom.", "The carriers' medians are weighted by the heat that each mode carries, and that of the free path needn't be the product of the other two. These medians follow whichever modes still carry the heat, so more scattering can raise them.", "Branches are counted from the lowest at each wavevector.", "The phonons' mesh has 810 wavevectors, and a listed mode's share of the heat is that of all its equivalent wavevectors together. The modes nearest Γ also stand for the longer waves that the mesh misses, so their shares, and those of the lowest frequencies, depend on the mesh.", "Tunnelling between branches is in the conductivity, and is left out of the shares of the heat and of the medians.", "This cell is nearly made up of copies of a smaller one, whose branches it folds together, so tunnelling's share isn't settled. In our test, on structures that a learned potential relaxed and with its forces, practically pure MgO, Si and AlN in cells of 16 to 64 atoms got 11 to 25% less conductivity than in their own cells, and up to 22% of it counted as tunnelling, against under 1%.", "An element's sites are numbered in the order in which the structure lists them.", "Wavevectors q are in the reciprocal axes of the conventional cell. After ≡ comes the shortest equivalent one.", "The values leave out spin–orbit coupling.", "The remaining notes are on the crystal's structure and ground state.", "The gap in r²SCAN+rVV10 is typically 20 to 30% too narrow, by our tests.", "With spin–orbit coupling a gap in r²SCAN+rVV10 is usually too narrow, so it needn't be nearer the real one than the gap without."], "structure": {"cell": {"a": 8.24, "b": 14.271, "c": 8.238, "beta": 109.49}, "sites": [["Ba", "2a", 0, 0, 0], ["Sr", "2d", 0, 0.5, 0.5], ["Sr", "4g", 0, 0.3328, 0], ["Sr", "4h", 0, 0.1651, 0.5], ["Te", "4i", 0.2562, 0, 0.746], ["Te", "8j", 0.2446, 0.3296, 0.7455]], "relaxed_in": "r²SCAN+rVV10", "starting_structure": "a calculated one from the Alexandria database"}, "values": {"conductivity_W_per_m_K": 6.6, "conductivity_by_axis_W_per_m_K": {"a": 6.8, "b": 6.2, "c": 6.9}, "principal_conductivities_W_per_m_K": [6.2, 6.5, 7.1], "isotopically_pure_conductivity_W_per_m_K": 6.7, "conductivity_in_100_nm_grains_W_per_m_K": 4.5, "conductivity_by_axis_within_one_100_nm_grain_W_per_m_K": {"a": 4.7, "b": 4.1, "c": 4.7}, "frequency_below_which_heat_is_carried_in_100_nm_grains_cm-1": {"50%": 59, "90%": 90}, "percent_of_heat_by_the_lowest_three_branches_in_100_nm_grains": 38, "lattice_thermal_diffusivity_mm2_per_s": 6.2, "isochoric_heat_capacity_MJ_per_m3_K": 1.07, "heat_carriers": {"median_free_path_nm": 31, "median_speed_km_per_s": 1.7, "median_lifetime_ps": 16, "percent_of_heat_capacity_that_carries_half_the_heat": 5.8}, "frequency_below_which_heat_is_carried_cm-1": {"50%": 51, "90%": 87}, "percent_of_heat_by_frequency_cm-1": {"0 to 10": 4, "10 to 20": 11, "20 to 30": 9, "30 to 40": 12, "40 to 50": 12, "50 to 60": 14, "60 to 70": 12, "70 to 80": 10, "80 to 90": 8, "90 to 100": 4, "over 100": 4}, "percent_of_heat_by_branch": {"1": 24, "2": 13, "3": 14, "4": 4, "5": 5, "6": 5, "7 to 36": 35}, "modes_that_carry_the_most_heat": [{"branch": 1, "at": "q = (0, 1/5, 0)", "equivalent_wavevectors": 2, "frequency_cm-1": 8, "speed_km_per_s": 1.8, "lifetime_ps": 850, "percent_of_heat": 1.8}, {"branch": 3, "at": "q = (0, 0, 1/9)", "equivalent_wavevectors": 2, "frequency_cm-1": 16, "speed_km_per_s": 3.4, "lifetime_ps": 180, "percent_of_heat": 1.3}, {"branch": 3, "at": "q = (1/9, 0, 0)", "equivalent_wavevectors": 2, "frequency_cm-1": 16, "speed_km_per_s": 3.4, "lifetime_ps": 180, "percent_of_heat": 1.3}, {"branch": 1, "at": "q = (1/9, 0, −1/9)", "equivalent_wavevectors": 2, "frequency_cm-1": 10, "speed_km_per_s": 1.7, "lifetime_ps": 670, "percent_of_heat": 1.3}, {"branch": 2, "at": "q = (1/9, 0, −1/9)", "equivalent_wavevectors": 2, "frequency_cm-1": 10, "speed_km_per_s": 1.7, "lifetime_ps": 670, "percent_of_heat": 1.3}, {"branch": 1, "at": "q = (0, 1/5, 1/9)", "equivalent_wavevectors": 4, "frequency_cm-1": 12, "speed_km_per_s": 1.8, "lifetime_ps": 280, "percent_of_heat": 1.1}, {"branch": 1, "at": "q = (1/9, 1/5, 0)", "equivalent_wavevectors": 4, "frequency_cm-1": 12, "speed_km_per_s": 1.8, "lifetime_ps": 270, "percent_of_heat": 1.0}, {"branch": 1, "at": "q = (1/9, 1/5, 1/9)", "equivalent_wavevectors": 4, "frequency_cm-1": 16, "speed_km_per_s": 1.6, "lifetime_ps": 330, "percent_of_heat": 0.8}], "heat_capacity_weighted_anharmonic_linewidth_percent_of_frequency": 0.87, "cubic_forces_at_classical_thermal_displacements_percent_of_harmonic": 20, "four_phonon_percent_of_heat_carrying_phonons_scattering": 13, "tunnelling_percent_of_conductivity": null}, "ground_state": {"method": "r²SCAN+rVV10", "program": "dft", "energy_above_hull_meV_per_atom": 7, "magnetic_order": "none"}, "notes_on_the_results": {"notes": ["The direction of the lowest principal value lies along b.", "The conductivity would be 19% higher without four-phonon scattering, and 1% lower in the relaxation-time approximation.", "Our own correction for the longest sound waves, which phono3py's mesh samples poorly, gives 5% of the conductivity.", "The grains' walls are taken to scatter every phonon. The conductivity in grains includes 0.34 W/(m K) of tunnelling, which was calculated again with the walls' scattering added to the modes' widths. The values by axis within one grain include tunnelling.", "Tunnelling isn't calculated again for the mean values without four-phonon scattering and with one isotope of each element, but is held at 0.34 W/(m K).", "By the fitted force constants, the lowest optical mode at Γ is 63 cm⁻¹, with 54% of its kinetic energy on Te (30% on Te1 and 25% on Te2), 27% on Ba and 19% on Sr; and the lowest mode of the waves that double the cell, at the zone-boundary point q = (1, 0, 0) ≡ (0, 1, 0), is 38 cm⁻¹, with 53% of its kinetic energy on Te (37% on Te1 and 16% on Te2), 24% on Sr (12% on Sr1) and 23% on Ba. Under 40 cm⁻¹ the fit can be off by tens of cm⁻¹, and can hide a weak instability. A mode can be low because its atoms are heavy, so these shares needn't show which atom is held most loosely.", "A separate calculation of its harmonic spectrum, by frozen waves, found no imaginary mode at its own wavevectors."]}, "run_times": {"this_property": ["Drawing of randomly displaced supercells: 1 s on 4 vCPUs (AMD EPYC).", "r²SCAN+rVV10 single point, 122 runs: from 6 s (36 atoms, 4 k-points) to 53 s (60 atoms, 12 k-points) on 16 vCPUs (AMD EPYC), summing to 33 min.", "r²SCAN DFPT permittivity and Born charges with their ground state (12 atoms, 36 k-points, further k-points of its own for the field's response): 65 s on 16 vCPUs (AMD EPYC).", "phono3py and FourPhonon, phonon Boltzmann transport with three-phonon scattering and randomly sampled four-phonon processes, after a fit of force constants to given forces (12 atoms, 810 three-phonon q-points): 6.6 min on 16 vCPUs (AMD EPYC).", "Together these used 11 vCPU-hours."]}}